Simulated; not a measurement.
{"formula": "Gd5Si4", "space_group": "Pnma", "property": "magnetic ground state among collinear orders", "method": {"name": "r²SCAN", "program": "dft", "known_error": "On compounds whose moments are Gd's in our tests, it told rightly whether a magnet has a net moment or is an antiferromagnet in 74 of 88, and gave a net moment to 14 of the 68 antiferromagnets. Its competing phases and elements may have used any of our builds. Put on one zero, their energies agreed within 0.13 meV per atom in nine of ten, but about one magnetic run in fifty ended in another state."}, "notes": ["The moments are spins alone, and a site's is that within a sphere whose radius is about 0.4 of its atom's shortest bond.", "A label such as Gd1 counts that element's sites, in the structure's order.", "The polarisation is averaged over about 0.1 eV.", "r²SCAN can choose the wrong magnetic order in a metal."], "caution": "Some of these results are doubtful; see the notes after them.", "structure": {"cell": {"a": 7.553, "b": 14.767, "c": 7.749}, "sites": [["Gd", "4c", 0.1386, 0.25, 0.008], ["Gd", "8d", 0.0339, 0.5983, 0.6837], ["Gd", "8d", 0.186, 0.6223, 0.1798], ["Si", "4c", 0.0189, 0.25, 0.5961], ["Si", "4c", 0.2518, 0.25, 0.3763], ["Si", "8d", 0.1382, 0.041, 0.9748]], "relaxed_in": "r²SCAN", "starting_structure": "a measured one from the Crystallography Open Database"}, "values": {"magnetic_order": "ferromagnetic", "kind_of_order_is_decided_in_this_method": true, "net_moment_μB_per_formula_unit": 38.0, "magnetisation_T": 2.05, "site_moments_μB": {"Gd1": 7.34, "Gd2": 7.26, "Gd3": 7.2, "Si1": -0.09, "Si2": -0.09, "Si3": -0.09}, "spin_polarisation_at_fermi_level_percent": 100, "whole_band_gap_of_the_insulating_spin_eV": 0.67, "list_of_orders": [{"order": "parallel spins", "energy_meV_per_magnetic_atom": 0}, {"order": "spins opposed in none of the Gd1–Gd3 pairs at 3.43 Å, none of the Gd1–Gd2 pairs at 3.52 Å and all of the Gd2–Gd3 pairs at 3.81 Å", "energy_meV_per_magnetic_atom": 41}, {"order": "spins opposed in half of the Gd1–Gd3 pairs at 3.43 Å, half of the Gd1–Gd2 pairs at 3.52 Å and none of the Gd2–Gd3 pairs at 3.81 Å", "energy_meV_per_magnetic_atom": 61}, {"order": "spins opposed in all of the Gd1–Gd3 pairs at 3.43 Å, all of the Gd1–Gd2 pairs at 3.52 Å and none of the Gd2–Gd3 pairs at 3.81 Å", "energy_meV_per_magnetic_atom": 80}]}, "measured": ["Measured: saturation moment per atom 4.02 μB (orthorhombic).", "Measured: saturation moment per atom 4.02 μB (maximum observed, may be below full saturation)."], "ground_state": {"method": "r²SCAN", "program": "dft", "energy_above_hull_meV_per_atom": 0}, "notes_on_the_results": {"notes": ["By their coarse meshes of k-points, the list's energies can be several meV off.", "This is the lowest state found from 18 collinear starts. The list's distances and energies, per Gd, are from rougher runs with fewer k-points, on the structure relaxed from parallel spins. With the two compared states relaxed and with the full k-points, the best other state lies 38 meV per Gd higher. The list leaves out further states, from +81 up.", "It is a half-metal, with its gap in the minority spin."]}}